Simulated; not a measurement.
{"formula": "K3NaPa2Se6", "space_group": "C2/m", "property": "effective masses", "method": {"name": "r²SCAN+rVV10 without spin–orbit coupling or phonons, as the bare bands' conductivity masses, averaged over each edge's carriers at 300 K", "program": "The DFT code and BoltzTraP2 26.3.1"}, "notes": ["A carrier's mass is the harmonic mean over directions.", "The distance to the next band is the least at one k-point, among the states within 0.1 eV of the edge.", "The masses are averaged over magnetic domains.", "The moments are held in their order, which a real crystal may have lost at 300 K. Another order, even of nearly the same energy, can halve or double a heavy mass.", "Values are capped at 50 mₑ. A heavier mass is only rough, and the interpolation's noise can make it far too light.", "In reality an actinide's 5f bands are much changed by spin–orbit coupling and by correlation, which are left out, so the figures for any edge that is made of them are only a rough guide.", "The remaining notes are on the crystal's structure and ground state.", "Few compounds of Pa have been made, so a missing competing phase is likelier than usual.", "A partly filled 5f shell has several states in r²SCAN, and a calculation can end in one that is up to 0.1 eV per atom above the lowest, with another gap and another ranking of the magnetic orders.", "r²SCAN puts the filled 5f levels of protactinium too high and the empty ones too low, so the real gap may be much wider than r²SCAN's.", "With spin–orbit coupling a gap in r²SCAN+rVV10 is usually too narrow, so it needn't be nearer the real one than the gap without.", "r²SCAN+rVV10 can choose the wrong magnetic order, or give one to a crystal that really has none."], "caution": "Some of these results are doubtful; see the notes after them.", "structure": {"cell": {"a": 19.464, "b": 4.292, "c": 9.013, "beta": 107.08}, "sites": [["K", "2a", 0, 0, 0], ["K", "4i", 0.343, 0, 0.6698], ["Na", "2c", 0, 0, 0.5], ["Pa", "4i", 0.3383, 0, 0.1777], ["Se", "4i", 0.1687, 0, 0.616], ["Se", "4i", 0.1776, 0, 0.0557], ["Se", "4i", 0.4836, 0, 0.2549]], "relaxed_in": "r²SCAN+rVV10", "starting_structure": "a calculated one from the Alexandria database"}, "values": {"electron_mass_mₑ": 17, "electron_masses_by_direction_mₑ": {"along b": 8.8, "at 2° from c": 17, "at 2° from the normal to the bc plane": "over 50"}, "electron_density_of_states_mass_mₑ": 8.7, "effective_density_of_conduction_states_at_300_K_per_cm3": 6.4e+20, "distance_to_the_next_conduction_band_of_its_spin_eV": 0.04, "hole_mass_mₑ": "over 50", "hole_masses_by_direction_mₑ": {"along b": "over 50", "at 26° from [101]": "over 50", "at 16° from [10−1]": "over 50"}, "hole_density_of_states_mass_mₑ": 21, "effective_density_of_valence_states_at_300_K_per_cm3": 2.4e+21, "distance_to_the_next_valence_band_of_its_spin_eV": 0.05}, "ground_state": {"method": "r²SCAN+rVV10", "program": "dft", "energy_above_hull_meV_per_atom": 34, "magnetic_order": "antiferromagnetic"}, "notes_on_the_results": {"notes": ["Electrons: 8.85 mₑ along b, 16.8 at 2° from c and 160 at 2° from the normal to the bc plane, with a harmonic mean of 16.8. Their density-of-states mass, with all bands and valleys, is 8.70 mₑ. At the edge's own wavevector, the next band of its spin lies 0.11 eV higher. Among the states within 0.1 eV of the edge, that vertical distance falls to about 0.04 eV.", "Holes: 360 mₑ along b, 400 at 26° from [101] and 6300 at 16° from [10−1], with a harmonic mean of 550. Their density-of-states mass, with all bands and valleys, is 20.7 mₑ. At the edge's own wavevector, the next band of its spin lies 0.07 eV lower. Among the states within 0.1 eV of the edge, that vertical distance falls to about 0.05 eV.", "The gap of these bands, 0.72 eV, is well under HSE06's, 2.10, so their edges may be other states than the real ones, or have other shapes.", "The magnetic cell is twice as large as the crystal's primitive cell. That folds the bands, so the next band can be the same one, brought from another wavevector.", "The remaining notes are on the crystal's structure and ground state.", "The ground state's moments on protactinium are the spins alone, without the orbital moments that spin–orbit coupling brings. The real moments on protactinium, and their order, may be quite different, or they may vanish.", "The ground state's band edges weren't searched for again with spin–orbit coupling, so its gap with that may be too wide."], "on_the_method": {"known_error": "We have no test on magnets or on bands as narrow as its electrons' and holes', whose masses depend strongly on the functional, and whose real carriers often hop as small polarons."}}, "run_times": {"this_property": ["r²SCAN+rVV10 single point with band energies, 5 runs (24 atoms, 60 k-points, spin-polarised): from 2.0 min (bands at 20 k-points) to 5.2 min (bands at 320 k-points) on 16 vCPUs, summing to 17 min.", "BoltzTraP2, band interpolation and Boltzmann transport (24 atoms, 20 bands, 251 irreducible k-points): 7 s on 4 vCPUs (AMD EPYC).", "Together these used 4.6 vCPU-hours."]}}